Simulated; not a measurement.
{"material": "amorphous SiO₂/largely crystalline HfO₂ with an oxide layer of 75% Gd and 25% In", "family": "dipole layers between amorphous silica and largely crystalline hafnia", "design": {"dopant": "Gd", "codopant": "In", "share": 25}, "added_cations_1e14_per_cm2": {"Gd": 5.44, "In": 1.81}, "method": "Learned potentials made this structure. NEP89 quenched the two films, and PET-MAD relaxed them, and then, with every mass set to 25 u, melted the middle of the stack at 5000 K, held it at 3200 K for 4.5 ps, cooled it to 1400 K in 9 ps and then to 100 K, and relaxed it. r²SCAN in VASP at 420 eV (PAW, Γ point, dipole correction) then relaxed it for up to 12 steps, towards 0.12 eV/Å. Atoms tagged 0 stayed where the potentials put them, and those tagged 2 moved as one body. A threshold shift is the vacuum step of a blank, which is the same stack with a layer of HfO₂, less this stack's. The learned potential is poor for open 4f shells, so it melted Y in place of Gd, and only the DFT relaxation tells the two apart. There Gd is trivalent, with its 4f electrons held in the core, so their levels are left out of the gap. Our DFT code has no PAW file of Eu, Gd or Yb with 4f in the core, so VASP calculated these cells. The undoped ones are our DFT code's.", "check_against_measurements": "This method missed its check: for six elements, differences between mean shifts were 0.32 V off, where 0.25 was allowed and predicting no change gives 0.44. That supports a large change's direction, and not its size. The other quantities are unchecked. Measured with Gd alone, in other stacks: about −0.35 V from a cap of unknown dose, though +0.11 V without the gate's silicon overlayer (Caraveo-Frescas et al., Applied Physics Letters, 2012). No measured shift was compared for In.", "limits": "There is no silicon channel, gate metal or fixed charge, and the layer was put at the interface by hand. The potentials have no explicit long-range electrostatics. PET-MAD's energies favour large dipoles more than r²SCAN's do, so it probably exaggerates differences between layers. The slab's free faces can set its gap. The melt's height is fixed by an assumed volume for each oxide, which the added thickness mostly repeats.", "note": "This is one small glass. Its step scatters from glass to glass by 0.6 to 1.2 V, depending on the layer, so only the mean of many is a prediction. A state's shares are of its weight inside VASP's PAW spheres, and another division would give other shares.", "zero_of_the_shifts": "The blank only adds HfO₂ to HfO₂, which should shift nothing, yet its vacuum step lies 0.26 ± 0.05 V from that of the stack with no layer, for an unknown cause. So the zero of these shifts is unsure by about that much, and those from the blank were mostly more negative than the measured ones.", "threshold_shift_of_all_cells_V": {"mean": -0.324, "standard_error": 0.075, "cells": 127, "mean_from_the_stack_with_no_layer": -0.064}, "r2SCAN": {"vacuum_step_hafnia_less_silica_eV": -1.695, "slab_gap_eV": 3.724, "highest_filled_state_shares": {"O": 0.92, "Si": 0.0, "Hf": 0.03, "Gd": 0.04, "In": 0.01}, "lowest_empty_state_shares": {"O": 0.28, "Si": 0.0, "Hf": 0.42, "Gd": 0.05, "In": 0.25}, "threshold_shift_V": 0.744, "largest_force_left_eV_per_angstrom": 0.21, "dopants": {"Gd": {"effective_coordination_number": 5.25, "oxygen_bond_angstrom": 2.288, "share_of_its_oxygens_on_Si": 0.57, "share_of_its_oxygens_on_Hf": 0.43}, "In": {"effective_coordination_number": 5.12, "oxygen_bond_angstrom": 2.166, "share_of_its_oxygens_on_Si": 0.18, "share_of_its_oxygens_on_Hf": 0.91}}, "Si_O_Si_bridges": 42, "oxygens_on_one_Si": 12, "O_O_bonds": 0}, "structure_from_the_learned_potentials": {"cell_angstrom": [10.5, 10.5, 29.0], "elements": "O O O O Si O O Si O O O Si O O Si O O Si O O O O O O O O O O Si O Si O Si O O Si O Si O O O O Si O Si O O Si O O Si Si Si O O Si O O O O O Si Si O Si Si O Si Si Si O O O O O O O O O O Hf Hf Hf Hf Hf O Hf O O Hf Hf O O O O O O O O Hf O O O Hf Hf O Hf O O Hf Hf O Hf O O Hf O O O O O O Hf O O Hf Hf Hf O O Hf Hf Hf O Hf O O O O O O O O O Gd Gd O O In O O O O Gd O Gd O In Gd O O O O Gd", "tags": "01000010101100001000110010110110011101110110101010101000111111100011011021212121222121112212122222112212122111122221211112211211211122221111122111111111111111111111", "positions_angstrom": [[1.927, 1.31, 7.7], [6.166, 6.631, 11.977], [3.949, 4.829, 5.928], [0.362, 1.265, 5.579], [1.901, 1.433, 6.067], [4.692, 8.739, 5.444], [3.691, 3.543, 12.76], [2.369, 4.428, 6.058], [9.533, 8.26, 13.75], [0.579, 6.617, 7.502], [2.461, 8.383, 15.516], [5.002, 6.639, 13.086], [9.398, 4.539, 7.279], [5.057, 4.369, 8.129], [8.849, 8.543, 6.124], [2.846, 0.21, 5.552], [1.143, 9.796, 12.204], [0.757, 1.27, 8.816], [10.086, 7.746, 5.403], [2.122, 8.178, 5.923], [8.835, 0.976, 11.71], [8.699, 6.144, 12.25], [7.41, 8.107, 5.491], [7.438, 3.297, 8.505], [5.24, 3.275, 10.425], [5.612, 6.641, 6.738], [4.755, 8.022, 9.719], [2.239, 8.23, 10.391], [5.364, 5.053, 6.698], [0.622, 3.732, 12.083], [3.817, 3.162, 11.221], [6.166, 9.104, 7.562], [8.04, 3.655, 7.028], [2.669, 3.971, 10.384], [0.271, 5.014, 9.635], [8.729, 8.502, 9.323], [9.86, 1.13, 8.011], [9.338, 9.365, 14.941], [3.577, 1.515, 11.167], [0.603, 2.454, 9.915], [2.357, 2.89, 5.505], [7.98, 9.913, 9.712], [7.496, 6.292, 11.152], [6.804, 4.389, 6.217], [1.054, 3.915, 10.545], [1.598, 4.3, 7.514], [7.764, 6.493, 14.77], [5.981, 8.136, 6.255], [6.225, 0.759, 11.603], [1.528, 5.65, 5.304], [4.755, 0.423, 11.001], [9.491, 1.085, 6.424], [6.19, 4.008, 9.329], [8.904, 10.156, 5.972], [3.611, 9.394, 7.75], [0.962, 7.053, 5.985], [1.475, 1.795, 14.042], [10.16, 8.476, 10.123], [7.87, 7.31, 9.957], [1.082, 0.062, 9.809], [7.064, 5.009, 10.247], [7.705, 10.435, 11.265], [3.727, 8.126, 10.989], [8.875, 8.168, 7.698], [4.966, 9.235, 8.641], [0.256, 5.11, 8.017], [3.702, 6.974, 12.117], [9.019, 6.688, 13.789], [3.306, 9.262, 6.151], [0.984, 9.2, 10.696], [5.049, 0.116, 9.452], [8.444, 2.309, 6.204], [2.583, 6.53, 23.634], [2.534, 0.608, 19.91], [2.578, 1.281, 23.637], [10.424, 0.084, 14.869], [6.08, 8.97, 23.693], [4.58, 0.04, 17.983], [4.328, 1.32, 21.683], [5.212, 7.883, 14.123], [9.581, 5.159, 22.163], [4.331, 2.574, 23.267], [0.832, 7.822, 23.265], [0.942, 1.536, 16.116], [7.829, 7.823, 23.264], [9.554, 7.855, 19.705], [0.751, 6.664, 19.534], [9.632, 0.064, 20.059], [7.83, 1.323, 21.682], [0.831, 2.572, 23.266], [0.681, 1.391, 19.454], [2.581, 8.971, 23.696], [4.549, 0.757, 14.216], [0.832, 4.044, 21.877], [0.827, 1.322, 21.681], [2.581, 3.722, 23.694], [9.579, 6.527, 23.635], [7.828, 6.573, 21.68], [10.364, 5.932, 14.403], [3.108, 9.107, 17.313], [6.079, 6.53, 23.635], [9.581, 3.718, 23.688], [7.787, 7.886, 17.908], [2.583, 10.409, 22.168], [9.563, 9.147, 18.157], [6.08, 1.281, 23.637], [6.08, 5.159, 22.164], [3.349, 8.27, 19.179], [9.622, 5.386, 20.001], [7.85, 6.557, 19.49], [4.406, 1.328, 19.465], [7.83, 9.296, 21.877], [6.081, 10.41, 22.167], [9.581, 8.967, 23.688], [6.081, 3.721, 23.692], [7.893, 1.249, 19.601], [4.328, 6.571, 21.678], [1.072, 8.156, 18.073], [0.718, 5.489, 17.846], [1.289, 2.796, 18.153], [6.056, 5.285, 20.002], [4.33, 4.044, 21.877], [4.33, 7.821, 23.265], [0.2, 0.394, 17.753], [6.344, 2.416, 19.155], [7.831, 2.574, 23.265], [6.195, 9.194, 18.334], [5.836, 4.093, 18.215], [4.331, 9.294, 21.878], [2.531, 5.578, 19.972], [2.562, 4.325, 17.481], [4.325, 6.68, 19.607], [9.582, 10.409, 22.165], [0.834, 9.295, 21.878], [2.581, 5.159, 22.165], [7.83, 4.045, 21.876], [6.081, 0.061, 20.071], [3.978, 3.084, 18.557], [9.356, 2.557, 19.216], [6.09, 7.792, 19.752], [2.698, 3.048, 15.909], [9.581, 1.277, 23.638], [0.83, 6.57, 21.68], [2.258, 5.468, 15.795], [1.242, 4.148, 14.292], [0.299, 1.386, 12.204], [4.956, 5.381, 14.084], [4.166, 9.552, 11.758], [0.914, 7.044, 15.99], [5.798, 3.953, 16.248], [9.817, 8.46, 16.25], [2.51, 0.296, 16.314], [7.837, 9.883, 15.147], [5.925, 6.383, 15.806], [7.745, 5.046, 18.016], [6.196, 9.792, 13.817], [7.856, 10.431, 18.096], [9.65, 4.072, 17.811], [4.53, 2.971, 14.68], [5.015, 8.241, 16.973], [10.333, 3.284, 15.938], [4.344, 5.577, 17.866], [7.468, 9.186, 12.213], [2.584, 10.177, 14.144]]}, "structure_after_r2SCAN": {"cell_angstrom": [10.5, 10.5, 29.0], "elements": "O O O O Si O O Si O O O Si O O Si O O Si O O O O O O O O O O Si O Si O Si O O Si O Si O O O O Si O Si O O Si O O Si Si Si O O Si O O O O O Si Si O Si Si O Si Si Si O O O O O O O O O O Hf Hf Hf Hf Hf O Hf O O Hf Hf O O O O O O O O Hf O O O Hf Hf O Hf O O Hf Hf O Hf O O Hf O O O O O O Hf O O Hf Hf Hf O O Hf Hf Hf O Hf O O O O O O O O O Gd Gd O O In O O O O Gd O Gd O In Gd O O O O Gd", "tags": "01000010101100001000110010110110011101110110101010101000111111100011011021212121222121112212122222112212122111122221211112211211211122221111122111111111111111111111", "positions_angstrom": [[1.927, 1.31, 7.7], [6.242, 6.655, 11.883], [3.949, 4.829, 5.928], [0.362, 1.265, 5.579], [1.901, 1.433, 6.067], [4.692, 8.739, 5.444], [3.592, 3.662, 12.704], [2.369, 4.428, 6.058], [9.637, 8.346, 13.488], [0.579, 6.617, 7.502], [2.665, 8.413, 15.305], [5.12, 6.599, 13.013], [9.398, 4.539, 7.279], [5.057, 4.369, 8.129], [8.849, 8.543, 6.124], [2.846, 0.21, 5.552], [1.194, 9.864, 12.111], [0.757, 1.27, 8.816], [10.086, 7.746, 5.403], [2.122, 8.178, 5.923], [8.795, 0.98, 11.652], [8.817, 6.165, 12.088], [7.41, 8.107, 5.491], [7.438, 3.297, 8.505], [5.223, 3.302, 10.43], [5.612, 6.641, 6.738], [4.758, 8.019, 9.715], [2.226, 8.167, 10.417], [5.364, 5.053, 6.698], [0.612, 3.726, 12.062], [3.783, 3.19, 11.185], [6.166, 9.104, 7.562], [8.04, 3.655, 7.028], [2.635, 3.944, 10.308], [0.24, 4.986, 9.629], [8.731, 8.515, 9.295], [9.86, 1.13, 8.011], [9.497, 9.443, 14.692], [3.588, 1.538, 11.212], [0.592, 2.407, 9.936], [2.357, 2.89, 5.505], [7.973, 9.936, 9.618], [7.559, 6.293, 11.06], [6.804, 4.389, 6.217], [1.022, 3.878, 10.522], [1.598, 4.3, 7.514], [8.037, 6.522, 14.632], [5.981, 8.136, 6.255], [6.231, 0.754, 11.554], [1.528, 5.65, 5.304], [4.747, 0.433, 10.999], [9.491, 1.085, 6.424], [6.192, 4.006, 9.323], [8.904, 10.156, 5.972], [3.611, 9.394, 7.75], [0.962, 7.053, 5.985], [1.75, 1.835, 13.962], [10.134, 8.482, 10.14], [7.853, 7.303, 9.85], [1.125, -0.024, 9.665], [7.1, 4.977, 10.232], [7.692, 10.443, 11.164], [3.73, 8.1, 10.978], [8.875, 8.168, 7.698], [4.966, 9.235, 8.641], [0.256, 5.11, 8.017], [3.77, 6.95, 12.113], [9.226, 6.744, 13.579], [3.306, 9.262, 6.151], [0.993, 9.199, 10.639], [5.011, 0.121, 9.448], [8.444, 2.309, 6.204], [2.769, 6.464, 23.323], [2.714, 0.54, 19.605], [2.765, 1.215, 23.326], [10.524, 0.218, 14.545], [6.267, 8.904, 23.381], [4.768, -0.002, 17.729], [4.514, 1.255, 21.371], [5.365, 7.805, 14.075], [9.768, 5.093, 21.851], [4.518, 2.508, 22.955], [1.018, 7.757, 22.953], [1.188, 1.633, 15.949], [8.016, 7.757, 22.953], [9.741, 7.82, 19.414], [0.957, 6.688, 19.258], [9.811, 0.016, 19.764], [8.017, 1.257, 21.37], [1.018, 2.507, 22.954], [0.862, 1.363, 19.184], [2.768, 8.905, 23.385], [4.708, 0.769, 14.036], [1.019, 3.978, 21.565], [1.013, 1.256, 21.369], [2.768, 3.656, 23.383], [9.766, 6.461, 23.323], [8.015, 6.507, 21.368], [10.636, 6.048, 14.116], [3.268, 9.099, 17.11], [6.266, 6.464, 23.323], [9.768, 3.653, 23.376], [7.983, 7.879, 17.633], [2.77, 10.343, 21.856], [9.742, 9.157, 17.891], [6.267, 1.215, 23.326], [6.267, 5.094, 21.852], [3.41, 8.168, 18.96], [9.807, 5.36, 19.715], [8.047, 6.544, 19.21], [4.588, 1.285, 19.199], [8.017, 9.23, 21.565], [6.267, 10.344, 21.855], [9.768, 8.901, 23.376], [6.268, 3.655, 23.38], [8.082, 1.219, 19.313], [4.515, 6.505, 21.366], [1.222, 8.194, 17.814], [0.872, 5.519, 17.608], [1.48, 2.808, 17.962], [6.255, 5.252, 19.741], [4.517, 3.978, 21.566], [4.517, 7.756, 22.953], [0.353, 0.424, 17.485], [6.51, 2.361, 18.949], [8.018, 2.508, 22.954], [6.398, 9.178, 18.068], [6.022, 4.028, 18.017], [4.517, 9.228, 21.566], [2.722, 5.491, 19.631], [2.757, 4.376, 17.353], [4.526, 6.66, 19.318], [9.769, 10.343, 21.853], [1.021, 9.23, 21.567], [2.768, 5.093, 21.853], [8.017, 3.98, 21.564], [6.277, -0.002, 19.779], [4.168, 3.061, 18.368], [9.531, 2.521, 18.954], [6.272, 7.757, 19.464], [2.933, 3.08, 15.803], [9.768, 1.211, 23.326], [1.016, 6.504, 21.369], [2.513, 5.532, 15.69], [1.586, 4.221, 14.081], [0.221, 1.383, 12.361], [5.178, 5.297, 13.948], [4.144, 9.55, 11.744], [1.112, 7.075, 15.756], [6.065, 3.848, 16.082], [10.052, 8.557, 15.972], [2.654, 0.288, 16.164], [8.016, 9.961, 15.003], [6.197, 6.31, 15.695], [7.901, 5.066, 17.75], [6.314, 9.744, 13.755], [8.039, 10.426, 17.81], [9.815, 4.08, 17.576], [4.757, 2.958, 14.513], [5.168, 8.18, 16.818], [10.557, 3.334, 15.72], [4.589, 5.526, 17.627], [7.476, 9.148, 12.058], [2.745, 10.213, 13.927]]}, "run_times": ["melt and quench of 2 cells with the learned potential PET-MAD, 64 runs (164 atoms): 2,525 to 8,018 s each on 4 vCPUs (AMD EPYC, Intel Xeon).", "r²SCAN relaxation in VASP, 128 runs (164 atoms): 1,011 to 12,956 s each on 16 vCPUs (AMD EPYC, Intel Xeon).", "HSE06 single point in VASP, 4 runs (164 atoms): 1,352 to 2,880 s each on 16 vCPUs (AMD EPYC)."]}